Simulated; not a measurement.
{"guest": "Ta", "face": "δ-Ni₂Si(100)", "about": "Ta in place of Si, from the face inwards. That bears on whether it gathers at the face of a growing film of Ni2Si, or is buried in it. The face was cut from the crystal with a = 5.02, b = 3.71, c = 7.04 Å, with Ni outermost.", "method": "Plane-wave PAW DFT in VASP 6.6.1, with its usual datasets at 450 eV. rev-vdW-DF2 made the structures, from the proposals of the learned potential PET-MAD. RPBE, BEEF-vdW and r²SCAN+rVV10 are single points on those, with all lengths scaled to each one's own lattice. The face is an ideal one, in a small cell with no other defect, and energies are electronic unless they say otherwise. The slab is Ni40Si20, 11.9 Å thick with its lowest 24 atoms held, in a cell of 0.52 nm² by 25.6 Å. Its k-mesh is 3×3 for structures and 4×5 shifted for energies, which are extrapolated from a Gaussian smearing of 0.2 eV, and have a dipole correction. The slab's runs have no spin, and each state was tested for a magnet from one start in rev-vdW-DF2. As the clean slab relaxed, an atom moved by 0.44 Å from the ideal cut. Against rev-vdW-DF2's, lengths are +1.2% in RPBE, +0.7% in BEEF-vdW, -0.9% in r²SCAN+rVV10. The guest is counted from solid Ta, and the atom that it replaces from solid Si, which needn't be in equilibrium with this compound.", "search": "One Si atom was replaced in each of 3 of its planes. At each site, PET-MAD relaxed 32 starts up to 1.5 Å off the site, and DFT the lowest one or two that stayed within 2.4 Å of it and left the other atoms on theirs. Any structure in which whole planes of the film had slid was set aside, even if lower, since these values are for the unfaulted film. The guest may be lower between the atoms, on top of the face, or where a neighbour has filled the site, none of which is sought here, and nor is any barrier.", "known_errors": ["Our check against measurements, mostly quoted ones, had only lone atoms in pure metals, with no halogen and only two on a lattice site. It added the interstitials' zero-point energies. For the deepest H's energy against the enthalpy of solution in the bulk, in 14 cases (H), rev-vdW-DF2 was off by a mean 0.11 eV (24% of their mean size), and by 21% in the changes between them, which met our mark. The first figure is 42% in RPBE, 52% in BEEF-vdW and 23% in r²SCAN+rVV10. For the face's state against the deepest, beside the enthalpy of segregation, in 15 cases (C, S, Si and H), rev-vdW-DF2 was off by a mean 0.29 eV (23% of their mean size), and by 56% in the changes between them, which missed our mark. The first figure is 25% in RPBE, 25% in BEEF-vdW and 30% in r²SCAN+rVV10. Those on a lattice site were off by 0.70 eV (50%) and 0.75 eV (79%), against measurements that we had marked beforehand as weak.", "In random samples, the differences between a case's states and tops moved by a mean 0.01 eV (1% of their mean size) and at most 0.10 eV, in 174 cases, with two more k-points each way in rev-vdW-DF2. Lone atoms' formation energies then moved by a mean 0.01 eV (1% of their mean size) and at most 0.14 eV, in 171 cases. The Bader charges' grid wasn't tested.", "Our DFT code, a second code with its own datasets, differed on the energies between states and tops by a mean 0.02 eV (1% of their mean size) and at most 0.14 eV, in 122 cases, and in r²SCAN+rVV10 by a mean 0.02 eV (1% of their mean size) and at most 0.15 eV, in 122 cases. It didn't repeat the formation energies.", "On lattice sites, a larger slab moved those differences in rev-vdW-DF2 by a mean 0.11 eV (13% of their mean size) and at most 0.53 eV, in 18 cases, and the formation energies by a mean 0.09 eV (5% of their mean size) and at most 0.59 eV, in 20 cases.", "Between the atoms, a larger slab moved those differences in rev-vdW-DF2 by a mean 0.08 eV (4% of their mean size) and at most 0.37 eV, in 9 cases, and the formation energies by a mean 0.05 eV (4% of their mean size) and at most 0.20 eV, in 9 cases.", "With three times the starts, on the same potential, 1 of 119 states and 1 of 15 tops were new or over 0.05 eV lower."], "sites": [{"site_under_the_outermost_atoms_Å": 0.6, "the_guest_lies": "in the site", "formation_energy_eV": {"rev-vdW-DF2": 1.64, "RPBE": 1.65, "BEEF-vdW": 1.69, "r²SCAN+rVV10": 1.86, "range": "0.22 eV, 13% of their mean size", "signs": "agree"}, "energy_over_that_at_3.5_Å_eV": {"rev-vdW-DF2": 0.08, "RPBE": 0.05, "BEEF-vdW": 0.02, "r²SCAN+rVV10": 0.07, "range": "0.06 eV, of values near zero", "signs": "too near zero to tell"}, "in_rev-vdW-DF2": {"move_off_the_site_Å": 0.47, "height_over_the_clean_face's_outermost_atoms_Å": -1.07, "nearest_neighbours_Å": {"Ni": [2.42, 2.42, 2.47, 2.47, 2.48, 2.51, 2.51, 2.52, 2.7]}, "bader_charge_e": 1.11, "largest_move_of_a_film_atom_Å": 0.2, "it_and_its_neighbours_Å": "Ta 0.00 0.00 -1.07; Ni 0.19 2.37 -0.60; Ni 2.06 -1.18 -0.60; Ni -0.30 -2.19 0.04; Ni -1.98 0.99 0.04; Ni -2.19 -1.15 -1.20; Ni -1.53 1.50 -2.37; Ni 0.38 -2.11 -2.37; Ni 2.12 1.12 -1.82; Ni 0.34 0.18 -3.74"}}, {"site_under_the_outermost_atoms_Å": 3.1, "the_guest_lies": "in the site", "formation_energy_eV": {"rev-vdW-DF2": 1.56, "RPBE": 1.55, "BEEF-vdW": 1.61, "r²SCAN+rVV10": 1.75, "range": "0.20 eV, 12% of their mean size", "signs": "agree"}, "energy_over_that_at_3.5_Å_eV": {"rev-vdW-DF2": -0.01, "RPBE": -0.04, "BEEF-vdW": -0.06, "r²SCAN+rVV10": -0.05, "range": "0.05 eV, of values near zero", "signs": "too near zero to tell"}, "in_rev-vdW-DF2": {"move_off_the_site_Å": 0.15, "height_over_the_clean_face's_outermost_atoms_Å": -2.92, "nearest_neighbours_Å": {"Ni": [2.4, 2.43, 2.43, 2.44, 2.44, 2.45, 2.47, 2.55, 2.7, 2.7]}, "bader_charge_e": 1.15, "largest_move_of_a_film_atom_Å": 0.22, "it_and_its_neighbours_Å": "Ta 0.00 0.00 -2.92; Ni -2.06 -1.08 -2.35; Ni 1.66 -1.32 -1.74; Ni -0.16 2.12 -1.74; Ni -1.95 1.15 -3.84; Ni -0.15 -2.26 -3.84; Ni 2.17 1.15 -2.98; Ni -0.24 -0.12 -0.47; Ni -0.25 -0.13 -5.46; Ni 0.31 2.27 -4.36; Ni 2.05 -1.02 -4.36"}}, {"site_under_the_outermost_atoms_Å": 3.5, "the_guest_lies": "in the site", "formation_energy_eV": {"rev-vdW-DF2": 1.57, "RPBE": 1.59, "BEEF-vdW": 1.67, "r²SCAN+rVV10": 1.8, "range": "0.23 eV, 14% of their mean size", "signs": "agree"}, "in_rev-vdW-DF2": {"move_off_the_site_Å": 0.17, "height_over_the_clean_face's_outermost_atoms_Å": -3.67, "nearest_neighbours_Å": {"Ni": [2.44, 2.46, 2.46, 2.46, 2.46, 2.46, 2.46, 2.59, 2.59, 2.62]}, "bader_charge_e": 1.17, "largest_move_of_a_film_atom_Å": 0.3, "it_and_its_neighbours_Å": "Ta 0.00 0.00 -3.67; Ni 2.16 1.14 -3.72; Ni -0.35 -0.18 -1.25; Ni -0.30 2.13 -4.86; Ni 1.59 -1.45 -4.86; Ni -0.23 -2.31 -2.85; Ni -2.04 1.11 -2.85; Ni -2.08 -1.10 -4.40; Ni 1.96 -1.07 -2.36; Ni 0.23 2.22 -2.36; Ni -0.28 -0.15 -6.27"}}], "doubts": ["Some of these results are doubtful; see the notes after them."], "notes_on_the_results": {"doubts": ["The clean slab may be a magnet, as its test with spin gave no usable energy.", "The state at 3.5 Å isn't the lowest that was found. A structure with one of the film's atoms moved by over 1.5 Å lies 0.41 eV lower, in rev-vdW-DF2 on the structures' mesh, and such structures weren't sought for themselves."]}, "run_times": ["rev-vdW-DF2 single points on a crystal at several volumes in VASP, 3 runs (1 to 12 atoms): 395 to 1,033 s each on 16 vCPUs (AMD EPYC).", "RPBE single points on a crystal at several volumes in VASP, 3 runs (1 to 12 atoms): 23 to 621 s each on 16 vCPUs (AMD EPYC).", "BEEF-vdW single points on a crystal at several volumes in VASP, 3 runs (1 to 12 atoms): 386 to 1,097 s each on 16 vCPUs (AMD EPYC).", "r²SCAN+rVV10 single points on a crystal at several volumes in VASP, 3 runs (1 to 12 atoms): 97 to 1,146 s each on 16 vCPUs (AMD EPYC).", "a search with the learned potential PET-MAD, 4 runs (60 atoms): 59 to 125 s each on 16 vCPUs (AMD EPYC).", "rev-vdW-DF2 relaxation of a slab in VASP, with the learned potential PET-MAD choosing the steps, 7 runs (60 atoms): 584 to 1,276 s each on 16 vCPUs (AMD EPYC, Intel Xeon).", "rev-vdW-DF2 single point on a slab in VASP, with Bader's charges by critic2, 4 runs (60 atoms): 427 to 1,170 s each on 16 vCPUs (AMD EPYC).", "RPBE, BEEF-vdW and r²SCAN+rVV10 single points on a slab in VASP, 4 runs (60 atoms): 2,170 to 3,356 s each on 16 vCPUs (AMD EPYC, Intel Xeon).", "rev-vdW-DF2 test for spin in VASP, 4 runs (60 atoms): 5,472 to 10,448 s each on 16 vCPUs (AMD EPYC)."]}